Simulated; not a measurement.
{"formula": "Tl2PbHg2Se4", "space_group": "C2/m", "property": "relaxed structure and formation energy", "method": {"name": "r²SCAN+rVV10", "program": "dft"}, "notes": ["A learned potential took the relaxation's first steps, and DFT finished it. No distortion of lower symmetry was looked for, except any that an order of spins or orbitals brings, so the crystal may be unstable against one.", "The values with spin–orbit coupling rest on a further run, with no atom moved. All the others leave it out. In our tests on four compounds of Pb, formation energies lay 0.12 eV per atom below measured enthalpies on average without the coupling, and 0.03 below with it.", "The hull is built from a list of measured and predicted phases of these elements, in the same method. Most of those were relaxed by a learned potential and then loosely by DFT, which in a few left the potential's cell as it was.", "Without spin–orbit coupling, which lowers free atoms of Tl, Pb, Bi and Po, the cohesive energy is too high.", "A label such as Se1 counts that element's sites, in the structure's order.", "Our list of phases has no other structure of this formula, so none was compared.", "Without spin–orbit coupling, a narrow gap in r²SCAN+rVV10 of a compound of Sb, Te, Hg or Tl can be too wide as well as too narrow."], "caution": "Some of these results are doubtful; see the notes after them.", "structure": {"cell": {"a": 16.164, "b": 4.307, "c": 7.875, "beta": 109.71}, "sites": [["Tl", "4i", 0.1218, 0, 0.5513], ["Pb", "2a", 0, 0, 0], ["Hg", "4i", 0.3307, 0, 0.0038], ["Se", "4i", 0.2093, 0, 0.2124], ["Se", "4i", 0.4823, 0, 0.2635]], "relaxed_in": "r²SCAN+rVV10", "before_relaxation": {"source": "a calculated one from the Alexandria database", "space_group": "C2/m", "cell": {"a": 16.514, "b": 4.379, "c": 7.977, "beta": 108.85}, "sites": [["Tl", "4i", 0.1209, 0, 0.5489], ["Pb", "2a", 0, 0, 0], ["Hg", "4i", 0.3314, 0, 0.0055], ["Se", "4i", 0.2068, 0, 0.2073], ["Se", "4i", 0.4805, 0, 0.2636]]}}, "values": {"formation_energy_eV_per_atom": -0.366, "energy_above_hull_meV_per_atom": 52, "cohesive_energy_eV_per_atom": 2.6, "band_gap_eV": 0.69, "gap_is_direct": false, "least_direct_gap_eV": 0.97, "density_g_per_cm3": 8.58, "volume_Å3_per_atom": 28.68, "magnetic_order": "none", "formation_energy_with_spin_orbit_eV_per_atom": -0.315, "band_gap_with_spin_orbit_eV": 0.61, "least_direct_gap_with_spin_orbit_eV": 0.89, "dimensions_of_bonding": 3, "is_polar": false, "nearest_neighbours_Å": {"Hg–Se": 2.61, "Pb–Se": 3.07, "Tl–Se": 3.36}, "neighbours": {"Tl": "7 Se at 3.36 to 3.48 Å and 1 Tl at 3.74 Å", "Pb": "6 Se (4 at 3.07 and 2 at 3.23 Å) and 4 Hg at 3.49 Å [PbSe₆ octahedron]", "Hg": "4 Se (1 at 2.61, 2 at 2.69 and 1 at 2.95 Å), 2 Hg at 3.37 Å and 2 Pb at 3.49 Å [HgSe₄ tetrahedron, uneven bonds, angles 101 to 117°]", "Se1": "3 Hg (2 at 2.69 and 1 at 2.95 Å), 1 Pb at 3.23 Å and 3 Tl (1 at 3.42 and 2 at 3.48 Å)", "Se2": "1 Hg at 2.61 Å, 2 Pb at 3.07 Å and 4 Tl (2 at 3.36 and 2 at 3.38 Å)"}, "shortest_distances_of_other_pairs_Å": {"Tl–Hg": 3.96}, "lowest_mixture_of_other_formulas": [{"formula": "Tl2Hg3Se4", "space_group": "C2/c", "share_of_atoms": 0.667, "formation_energy_eV_per_atom": -0.333, "structure_is_from": "the Materials Project"}, {"formula": "PbSe", "space_group": "Fm-3m", "share_of_atoms": 0.185, "formation_energy_eV_per_atom": -0.669, "structure_is_from": "the Materials Project"}, {"formula": "Tl4PbSe3", "space_group": "P4/ncc", "share_of_atoms": 0.148, "formation_energy_eV_per_atom": -0.488, "structure_is_from": "the Materials Project"}], "energy_above_that_mixture_meV_per_atom": 52}, "notes_on_the_results": {"notes": ["With a gap as narrow as this crystal's, r²SCAN+rVV10 can put the wrong valley lowest, as it does in Ge.", "Through its 7 Se, Tl shares faces with 3 Tl and 1 Pb, edges with 4 Tl, 1 Pb and 3 Hg, and corners with 6 Pb and 7 Hg. Through its 6 Se, Pb shares faces with 2 Tl, edges with 2 Tl, 2 Pb and 4 Hg, and corners with 12 Tl and 2 Hg. Through its 4 Se, Hg shares edges with 3 Tl, 2 Pb and 2 Hg, and corners with 7 Tl, 1 Pb and 2 Hg (Hg–Se–Hg 107°).", "The formation energy is relative to hcp Tl, fcc Pb, solid Hg and trigonal Se.", "No moments survive from a start with parallel spins.", "The band gap is indirect, from a point near k = (1, 0.08, −0.5) to the zone-boundary point k = (0, 0, 0.5). The least direct gap lies at a point near k = (0.32, 0, 0.39). Here k is in the reciprocal axes of the conventional cell.", "Spin–orbit coupling changes the gap by at most a third, and on average narrows the direct gaps by under a third of the least one, so the bands are taken not to be inverted by it."], "on_the_method": {"known_error": "On compounds with a large volume per atom in our tests, it missed measured formation enthalpies by 0.06 eV per atom and volumes by 1.7% on average. Its competing phases and elements may have used any of our builds. Put on one zero, their energies agreed within 0.13 meV per atom in nine of ten, but about one magnetic run in fifty ended in another state."}}, "run_times": {"relaxation_and_ground_state": ["The learned potential PET-MAD, first guess at the structure, which DFT may not use (9 atoms): 16 s on 4 vCPUs (Intel Xeon).", "r²SCAN+rVV10 single point, 2 runs (9 atoms): 11 s (48 k-points) and 20 s (36 k-points, spin-polarised) on 4 vCPUs (Intel Xeon).", "r²SCAN+rVV10 single point (9 atoms, 192 k-points): 13 s on 16 vCPUs (Intel Xeon).", "r²SCAN+rVV10 relaxation, 3 runs (9 atoms): from 5 s (160 k-points, 2 steps) to 9 s (36 k-points, 7 steps) on 16 vCPUs, summing to 21 s.", "r²SCAN+rVV10 single point with band energies (9 atoms, 96 k-points, bands at 138 k-points): 17 s on 16 vCPUs (Intel Xeon).", "r²SCAN+rVV10 single point with band energies, 3 runs (9 atoms, 96 k-points): from 14 s (bands at 10 k-points) to 18 s (bands at 16 k-points) on 4 vCPUs (Intel Xeon), summing to 47 s.", "r²SCAN+rVV10+SOC single point with band energies, 2 runs (9 atoms, 48 k-points): 7 s (bands at 13 k-points) and 11 s (with a search for the band edges over many further k-points) on 16 vCPUs (AMD EPYC).", "Together these used 25 vCPU-minutes."]}}